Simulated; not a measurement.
{"series": "A molecule breaks one of a surface atom's bonds (the etchant: H₂O; the proton's relay: none; the surface: Si₀.₅Ge₀.₅(100)-(2×1), with one H on each dimer atom; the site: 3; the atom's end groups: (OH); the atom's bonds to the solid: 3; the kind of bond: one to the solid)", "what_changes": "the bond", "about": "These values are gathered from the members' own records, and the series may have further members that aren't given here. A pair of members is compared in the methods that have both. The methods disagree on it if two put it in opposite orders, each by more than any stated margin, and it's otherwise too close to tell if one is within that margin. Signs are counted likewise. A percentage is null where the mean size is within the margin. Agreement between methods doesn't show that they're right.", "quantities": [{"quantity": "the barrier from the lowest earlier minimum on the surface to the saddle, in eV", "methods_and_checks": ["Plane-wave PAW DFT on slabs in VASP 6.6.1, with no zero-point terms. A learned potential proposed the structures, r²SCAN+rVV10 converged them, and any other method is a single point on those. Where 17 saddles from the same search were set against experiments, mostly for small molecules on silicon and metals, r²SCAN+rVV10's energy from the gas was off by 0.38 eV on average (70% of their mean size), and too low in 16. Against seven measured activation energies of eliminations from silanes, halodisilanes and germanes in the gas, r²SCAN+rVV10 with zero-point terms was off by 0.18 eV on average (8%), and missed our mark on the changes between like reactions (0.28 eV off, or about 100% of their mean size). On those molecules ωB97M-V (7%) and CCSD(T) (5%) met our marks. The highest step of one atom's removal didn't predict the measured activation energies of eight whole etches of Si and SiO₂, and missed our mark. Three of those, all by halogens or their atoms, had a stage for which no path to a stable product was found, and the other five were off by 0.8 eV on average (about 80%). These checks, and any counts of repeated searches, are from calculations in our DFT code, another code. The quickest 26 of 28 steps that were searched afresh in both codes had the same sort of outcome, though in one a search found only a part of the path. Their r²SCAN+rVV10 barriers and other energies differed by a mean 0.018 eV (under 2%), and by at most 0.05 eV but for two reaction energies (0.13 and 0.28 eV), whose searches probably found different products. The other 2 weren't compared. RPBE has no dispersion term, so can put a state that dispersion binds, as it does a large adsorbed molecule, far too high. The methods' agreement is therefore also counted without it. A value “on a cluster” is a hybrid's on the slab, corrected to the named method on a cluster that is cut from it, and so isn't independent of that hybrid's."], "members": [{"member": "to *Si (a back bond)", "note": "Its own record lists a doubt.", "r²SCAN+rVV10": 1.77, "HSE06-D3(BJ)": 1.85, "rev-vdW-DF2": 1.7, "RPBE": 1.72, "ωB97M-V on a cluster": 1.93}, {"member": "to *SiH (a dimer bond)", "note": "Its own record lists a doubt.", "r²SCAN+rVV10": 1.47, "HSE06-D3(BJ)": 1.5, "rev-vdW-DF2": 1.38, "RPBE": 1.48, "ωB97M-V on a cluster": 1.56}], "agreement": {"margin": 0.03, "all methods but RPBE and ωB97M-V on a cluster": {"on_each_member's_sign": {"agree": 2, "disagree": 0}, "on_each_pair's_order": {"agree": 1, "disagree": 0}}, "all methods": {"on_each_member's_sign": {"agree": 2, "disagree": 0}, "on_each_pair's_order": {"agree": 1, "disagree": 0}}, "HSE06-D3(BJ) against r²SCAN+rVV10": {"on_each_member's_sign": {"agree": 2, "disagree": 0}, "on_each_pair's_order": {"agree": 1, "disagree": 0}, "mean_difference": 0.055, "mean_absolute_difference_as_percent_of_the_mean_size": 3.4, "mean_absolute_difference_in_changes_between_members_as_percent_of_their_mean_size": 16.7}, "rev-vdW-DF2 against r²SCAN+rVV10": {"on_each_member's_sign": {"agree": 2, "disagree": 0}, "on_each_pair's_order": {"agree": 1, "disagree": 0}, "mean_difference": -0.08, "mean_absolute_difference_as_percent_of_the_mean_size": 4.9, "mean_absolute_difference_in_changes_between_members_as_percent_of_their_mean_size": 6.7}, "RPBE against r²SCAN+rVV10": {"on_each_member's_sign": {"agree": 2, "disagree": 0}, "on_each_pair's_order": {"agree": 1, "disagree": 0}, "mean_difference": -0.02, "mean_absolute_difference_as_percent_of_the_mean_size": 1.9, "mean_absolute_difference_in_changes_between_members_as_percent_of_their_mean_size": 20.0}, "ωB97M-V on a cluster against r²SCAN+rVV10": {"on_each_member's_sign": {"agree": 2, "disagree": 0}, "on_each_pair's_order": {"agree": 1, "disagree": 0}, "mean_difference": 0.125, "mean_absolute_difference_as_percent_of_the_mean_size": 7.7, "mean_absolute_difference_in_changes_between_members_as_percent_of_their_mean_size": 23.3}}}, {"quantity": "the largest rise on the whole way from the reactants to the products, any desorption included, in eV", "methods_and_checks": ["Plane-wave PAW DFT on slabs in VASP 6.6.1, with no zero-point terms. A learned potential proposed the structures, r²SCAN+rVV10 converged them, and any other method is a single point on those. Where 17 saddles from the same search were set against experiments, mostly for small molecules on silicon and metals, r²SCAN+rVV10's energy from the gas was off by 0.38 eV on average (70% of their mean size), and too low in 16. Against seven measured activation energies of eliminations from silanes, halodisilanes and germanes in the gas, r²SCAN+rVV10 with zero-point terms was off by 0.18 eV on average (8%), and missed our mark on the changes between like reactions (0.28 eV off, or about 100% of their mean size). On those molecules ωB97M-V (7%) and CCSD(T) (5%) met our marks. The highest step of one atom's removal didn't predict the measured activation energies of eight whole etches of Si and SiO₂, and missed our mark. Three of those, all by halogens or their atoms, had a stage for which no path to a stable product was found, and the other five were off by 0.8 eV on average (about 80%). These checks, and any counts of repeated searches, are from calculations in our DFT code, another code. The quickest 26 of 28 steps that were searched afresh in both codes had the same sort of outcome, though in one a search found only a part of the path. Their r²SCAN+rVV10 barriers and other energies differed by a mean 0.018 eV (under 2%), and by at most 0.05 eV but for two reaction energies (0.13 and 0.28 eV), whose searches probably found different products. The other 2 weren't compared. RPBE has no dispersion term, so can put a state that dispersion binds, as it does a large adsorbed molecule, far too high. The methods' agreement is therefore also counted without it. A value “on a cluster” is a hybrid's on the slab, corrected to the named method on a cluster that is cut from it, and so isn't independent of that hybrid's."], "members": [{"member": "to *Si (a back bond)", "note": "Its own record lists a doubt.", "r²SCAN+rVV10": 1.77, "HSE06-D3(BJ)": 1.85, "rev-vdW-DF2": 1.7, "RPBE": 1.72, "ωB97M-V on a cluster": 1.93}, {"member": "to *SiH (a dimer bond)", "note": "Its own record lists a doubt.", "r²SCAN+rVV10": 1.47, "HSE06-D3(BJ)": 1.5, "rev-vdW-DF2": 1.38, "RPBE": 1.48, "ωB97M-V on a cluster": 1.56}], "agreement": {"margin": 0.03, "all methods but RPBE and ωB97M-V on a cluster": {"on_each_member's_sign": {"agree": 2, "disagree": 0}, "on_each_pair's_order": {"agree": 1, "disagree": 0}}, "all methods": {"on_each_member's_sign": {"agree": 2, "disagree": 0}, "on_each_pair's_order": {"agree": 1, "disagree": 0}}, "HSE06-D3(BJ) against r²SCAN+rVV10": {"on_each_member's_sign": {"agree": 2, "disagree": 0}, "on_each_pair's_order": {"agree": 1, "disagree": 0}, "mean_difference": 0.055, "mean_absolute_difference_as_percent_of_the_mean_size": 3.4, "mean_absolute_difference_in_changes_between_members_as_percent_of_their_mean_size": 16.7}, "rev-vdW-DF2 against r²SCAN+rVV10": {"on_each_member's_sign": {"agree": 2, "disagree": 0}, "on_each_pair's_order": {"agree": 1, "disagree": 0}, "mean_difference": -0.08, "mean_absolute_difference_as_percent_of_the_mean_size": 4.9, "mean_absolute_difference_in_changes_between_members_as_percent_of_their_mean_size": 6.7}, "RPBE against r²SCAN+rVV10": {"on_each_member's_sign": {"agree": 2, "disagree": 0}, "on_each_pair's_order": {"agree": 1, "disagree": 0}, "mean_difference": -0.02, "mean_absolute_difference_as_percent_of_the_mean_size": 1.9, "mean_absolute_difference_in_changes_between_members_as_percent_of_their_mean_size": 20.0}, "ωB97M-V on a cluster against r²SCAN+rVV10": {"on_each_member's_sign": {"agree": 2, "disagree": 0}, "on_each_pair's_order": {"agree": 1, "disagree": 0}, "mean_difference": 0.125, "mean_absolute_difference_as_percent_of_the_mean_size": 7.7, "mean_absolute_difference_in_changes_between_members_as_percent_of_their_mean_size": 23.3}}}, {"quantity": "the saddle's energy from the gas, in eV", "methods_and_checks": ["Plane-wave PAW DFT on slabs in VASP 6.6.1, with no zero-point terms. A learned potential proposed the structures, r²SCAN+rVV10 converged them, and any other method is a single point on those. Where 17 saddles from the same search were set against experiments, mostly for small molecules on silicon and metals, r²SCAN+rVV10's energy from the gas was off by 0.38 eV on average (70% of their mean size), and too low in 16. Against seven measured activation energies of eliminations from silanes, halodisilanes and germanes in the gas, r²SCAN+rVV10 with zero-point terms was off by 0.18 eV on average (8%), and missed our mark on the changes between like reactions (0.28 eV off, or about 100% of their mean size). On those molecules ωB97M-V (7%) and CCSD(T) (5%) met our marks. The highest step of one atom's removal didn't predict the measured activation energies of eight whole etches of Si and SiO₂, and missed our mark. Three of those, all by halogens or their atoms, had a stage for which no path to a stable product was found, and the other five were off by 0.8 eV on average (about 80%). These checks, and any counts of repeated searches, are from calculations in our DFT code, another code. The quickest 26 of 28 steps that were searched afresh in both codes had the same sort of outcome, though in one a search found only a part of the path. Their r²SCAN+rVV10 barriers and other energies differed by a mean 0.018 eV (under 2%), and by at most 0.05 eV but for two reaction energies (0.13 and 0.28 eV), whose searches probably found different products. The other 2 weren't compared. RPBE has no dispersion term, so can put a state that dispersion binds, as it does a large adsorbed molecule, far too high. The methods' agreement is therefore also counted without it. A value “on a cluster” is a hybrid's on the slab, corrected to the named method on a cluster that is cut from it, and so isn't independent of that hybrid's."], "members": [{"member": "to *Si (a back bond)", "note": "Its own record lists a doubt.", "r²SCAN+rVV10": 1.26, "HSE06-D3(BJ)": 1.39, "rev-vdW-DF2": 1.24, "RPBE": 1.71, "ωB97M-V on a cluster": 1.44}, {"member": "to *SiH (a dimer bond)", "note": "Its own record lists a doubt.", "r²SCAN+rVV10": 0.95, "HSE06-D3(BJ)": 1.02, "rev-vdW-DF2": 0.9, "RPBE": 1.42, "ωB97M-V on a cluster": 1.08}], "agreement": {"margin": 0.03, "all methods but RPBE and ωB97M-V on a cluster": {"on_each_member's_sign": {"agree": 2, "disagree": 0}, "on_each_pair's_order": {"agree": 1, "disagree": 0}}, "all methods": {"on_each_member's_sign": {"agree": 2, "disagree": 0}, "on_each_pair's_order": {"agree": 1, "disagree": 0}}, "HSE06-D3(BJ) against r²SCAN+rVV10": {"on_each_member's_sign": {"agree": 2, "disagree": 0}, "on_each_pair's_order": {"agree": 1, "disagree": 0}, "mean_difference": 0.1, "mean_absolute_difference_as_percent_of_the_mean_size": 9.0, "mean_absolute_difference_in_changes_between_members_as_percent_of_their_mean_size": 19.4}, "rev-vdW-DF2 against r²SCAN+rVV10": {"on_each_member's_sign": {"agree": 2, "disagree": 0}, "on_each_pair's_order": {"agree": 1, "disagree": 0}, "mean_difference": -0.035, "mean_absolute_difference_as_percent_of_the_mean_size": 3.2, "mean_absolute_difference_in_changes_between_members_as_percent_of_their_mean_size": 9.7}, "RPBE against r²SCAN+rVV10": {"on_each_member's_sign": {"agree": 2, "disagree": 0}, "on_each_pair's_order": {"agree": 1, "disagree": 0}, "mean_difference": 0.46, "mean_absolute_difference_as_percent_of_the_mean_size": 41.6, "mean_absolute_difference_in_changes_between_members_as_percent_of_their_mean_size": 6.5}, "ωB97M-V on a cluster against r²SCAN+rVV10": {"on_each_member's_sign": {"agree": 2, "disagree": 0}, "on_each_pair's_order": {"agree": 1, "disagree": 0}, "mean_difference": 0.155, "mean_absolute_difference_as_percent_of_the_mean_size": 14.0, "mean_absolute_difference_in_changes_between_members_as_percent_of_their_mean_size": 16.1}}}, {"quantity": "the adsorption energy, in eV", "methods_and_checks": ["Plane-wave PAW DFT on slabs in VASP 6.6.1, with no zero-point terms. A learned potential proposed the structures, r²SCAN+rVV10 converged them, and any other method is a single point on those. Where 17 saddles from the same search were set against experiments, mostly for small molecules on silicon and metals, r²SCAN+rVV10's energy from the gas was off by 0.38 eV on average (70% of their mean size), and too low in 16. Against seven measured activation energies of eliminations from silanes, halodisilanes and germanes in the gas, r²SCAN+rVV10 with zero-point terms was off by 0.18 eV on average (8%), and missed our mark on the changes between like reactions (0.28 eV off, or about 100% of their mean size). On those molecules ωB97M-V (7%) and CCSD(T) (5%) met our marks. The highest step of one atom's removal didn't predict the measured activation energies of eight whole etches of Si and SiO₂, and missed our mark. Three of those, all by halogens or their atoms, had a stage for which no path to a stable product was found, and the other five were off by 0.8 eV on average (about 80%). These checks, and any counts of repeated searches, are from calculations in our DFT code, another code. The quickest 26 of 28 steps that were searched afresh in both codes had the same sort of outcome, though in one a search found only a part of the path. Their r²SCAN+rVV10 barriers and other energies differed by a mean 0.018 eV (under 2%), and by at most 0.05 eV but for two reaction energies (0.13 and 0.28 eV), whose searches probably found different products. The other 2 weren't compared. RPBE has no dispersion term, so can put a state that dispersion binds, as it does a large adsorbed molecule, far too high. The methods' agreement is therefore also counted without it. A value “on a cluster” is a hybrid's on the slab, corrected to the named method on a cluster that is cut from it, and so isn't independent of that hybrid's."], "members": [{"member": "to *Si (a back bond)", "note": "Its own record lists a doubt.", "r²SCAN+rVV10": -0.5, "HSE06-D3(BJ)": -0.46, "rev-vdW-DF2": -0.45, "RPBE": -0.01, "ωB97M-V on a cluster": -0.49}, {"member": "to *SiH (a dimer bond)", "note": "Its own record lists a doubt.", "r²SCAN+rVV10": -0.52, "HSE06-D3(BJ)": -0.47, "rev-vdW-DF2": -0.48, "RPBE": -0.06, "ωB97M-V on a cluster": -0.48}], "agreement": {"margin": 0.03, "all methods but RPBE and ωB97M-V on a cluster": {"on_each_member's_sign": {"agree": 2, "disagree": 0}, "on_each_pair's_order": {"agree": 0, "disagree": 0, "too_close_to_tell": 1}}, "all methods": {"on_each_member's_sign": {"agree": 1, "disagree": 0, "too_close_to_tell": 1}, "on_each_pair's_order": {"agree": 0, "disagree": 0, "too_close_to_tell": 1}}, "HSE06-D3(BJ) against r²SCAN+rVV10": {"on_each_member's_sign": {"agree": 2, "disagree": 0}, "on_each_pair's_order": {"agree": 0, "disagree": 0, "too_close_to_tell": 1}, "mean_difference": 0.045, "mean_absolute_difference_as_percent_of_the_mean_size": 8.8, "mean_absolute_difference_in_changes_between_members_as_percent_of_their_mean_size": null}, "rev-vdW-DF2 against r²SCAN+rVV10": {"on_each_member's_sign": {"agree": 2, "disagree": 0}, "on_each_pair's_order": {"agree": 0, "disagree": 0, "too_close_to_tell": 1}, "mean_difference": 0.045, "mean_absolute_difference_as_percent_of_the_mean_size": 8.8, "mean_absolute_difference_in_changes_between_members_as_percent_of_their_mean_size": null}, "RPBE against r²SCAN+rVV10": {"on_each_member's_sign": {"agree": 1, "disagree": 0, "too_close_to_tell": 1}, "on_each_pair's_order": {"agree": 0, "disagree": 0, "too_close_to_tell": 1}, "mean_difference": 0.475, "mean_absolute_difference_as_percent_of_the_mean_size": 93.1, "mean_absolute_difference_in_changes_between_members_as_percent_of_their_mean_size": null}, "ωB97M-V on a cluster against r²SCAN+rVV10": {"on_each_member's_sign": {"agree": 2, "disagree": 0}, "on_each_pair's_order": {"agree": 0, "disagree": 0, "too_close_to_tell": 1}, "mean_difference": 0.025, "mean_absolute_difference_as_percent_of_the_mean_size": 4.9, "mean_absolute_difference_in_changes_between_members_as_percent_of_their_mean_size": null}}}, {"quantity": "the reaction energy, in eV", "methods_and_checks": ["Plane-wave PAW DFT on slabs in VASP 6.6.1, with no zero-point terms. A learned potential proposed the structures, r²SCAN+rVV10 converged them, and any other method is a single point on those. Where 17 saddles from the same search were set against experiments, mostly for small molecules on silicon and metals, r²SCAN+rVV10's energy from the gas was off by 0.38 eV on average (70% of their mean size), and too low in 16. Against seven measured activation energies of eliminations from silanes, halodisilanes and germanes in the gas, r²SCAN+rVV10 with zero-point terms was off by 0.18 eV on average (8%), and missed our mark on the changes between like reactions (0.28 eV off, or about 100% of their mean size). On those molecules ωB97M-V (7%) and CCSD(T) (5%) met our marks. The highest step of one atom's removal didn't predict the measured activation energies of eight whole etches of Si and SiO₂, and missed our mark. Three of those, all by halogens or their atoms, had a stage for which no path to a stable product was found, and the other five were off by 0.8 eV on average (about 80%). These checks, and any counts of repeated searches, are from calculations in our DFT code, another code. The quickest 26 of 28 steps that were searched afresh in both codes had the same sort of outcome, though in one a search found only a part of the path. Their r²SCAN+rVV10 barriers and other energies differed by a mean 0.018 eV (under 2%), and by at most 0.05 eV but for two reaction energies (0.13 and 0.28 eV), whose searches probably found different products. The other 2 weren't compared. RPBE has no dispersion term, so can put a state that dispersion binds, as it does a large adsorbed molecule, far too high. The methods' agreement is therefore also counted without it. A value “on a cluster” is a hybrid's on the slab, corrected to the named method on a cluster that is cut from it, and so isn't independent of that hybrid's."], "members": [{"member": "to *Si (a back bond)", "note": "Its own record lists a doubt.", "r²SCAN+rVV10": 0.27, "HSE06-D3(BJ)": 0.44, "rev-vdW-DF2": 0.3, "RPBE": 0.73, "ωB97M-V on a cluster": 0.29}, {"member": "to *SiH (a dimer bond)", "note": "Its own record lists a doubt.", "r²SCAN+rVV10": -0.37, "HSE06-D3(BJ)": -0.23, "rev-vdW-DF2": -0.27, "RPBE": 0.28, "ωB97M-V on a cluster": -0.39}], "agreement": {"margin": 0.03, "all methods but RPBE and ωB97M-V on a cluster": {"on_each_member's_sign": {"agree": 2, "disagree": 0}, "on_each_pair's_order": {"agree": 1, "disagree": 0}}, "all methods": {"on_each_member's_sign": {"agree": 1, "disagree": 1}, "on_each_pair's_order": {"agree": 1, "disagree": 0}}, "HSE06-D3(BJ) against r²SCAN+rVV10": {"on_each_member's_sign": {"agree": 2, "disagree": 0}, "on_each_pair's_order": {"agree": 1, "disagree": 0}, "mean_difference": 0.155, "mean_absolute_difference_as_percent_of_the_mean_size": 48.4, "mean_absolute_difference_in_changes_between_members_as_percent_of_their_mean_size": 4.7}, "rev-vdW-DF2 against r²SCAN+rVV10": {"on_each_member's_sign": {"agree": 2, "disagree": 0}, "on_each_pair's_order": {"agree": 1, "disagree": 0}, "mean_difference": 0.065, "mean_absolute_difference_as_percent_of_the_mean_size": 20.3, "mean_absolute_difference_in_changes_between_members_as_percent_of_their_mean_size": 10.9}, "RPBE against r²SCAN+rVV10": {"on_each_member's_sign": {"agree": 1, "disagree": 1}, "on_each_pair's_order": {"agree": 1, "disagree": 0}, "mean_difference": 0.555, "mean_absolute_difference_as_percent_of_the_mean_size": 173.4, "mean_absolute_difference_in_changes_between_members_as_percent_of_their_mean_size": 29.7}, "ωB97M-V on a cluster against r²SCAN+rVV10": {"on_each_member's_sign": {"agree": 2, "disagree": 0}, "on_each_pair's_order": {"agree": 1, "disagree": 0}, "mean_difference": 0.0, "mean_absolute_difference_as_percent_of_the_mean_size": 6.2, "mean_absolute_difference_in_changes_between_members_as_percent_of_their_mean_size": 6.2}}}]}